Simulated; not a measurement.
{"reaction": "[TaO(OH)₃(H₂O)₂] + C₄H₄O₄ ⇌ [Ta(C₄H₂O₄)(OH)₃(H₂O)] + 2 H₂O", "what": "Exchange of hydroxide, oxide or water for C₄H₄O₄, to give Ta(V) with 1 × maleate, at a net charge of 0", "ligand": {"name": "maleate", "as_a_neutral_molecule": "C₄H₄O₄", "SMILES_without_its_movable_protons,_and_with_its_donors_numbered": "[O-:1]C(=[O:2])/C=C\\C([O-:3])=[O:4]"}, "about": "An equilibrium in water at 25 °C and infinite dilution, of the sort that decides what wet etches, cleans and polishes dissolve and keep in solution. A complex here has one central atom, and is given in its lowest form found, with whatever number of bound waters that has. Ions and ligands are crossed to fill series, so many of these species would really precipitate, polymerise or react further, or form too slowly to be seen, and none of that is considered.", "series": ["Exchange of hydroxide, oxide or water for C₄H₄O₄, to give M(V) with 1 × maleate, at a net charge of 0", "Exchange of hydroxide, oxide or water for L, with a charge of 0, to give Ta(V) with 1 × L, at a net charge of 0", "Exchange of hydroxide, oxide or water for C₄H₄O₄, to give Ta(V) with n × maleate, at a net charge of 0", "Exchange of hydroxide, oxide or water for C₄H₄O₄, to give Ta(V) with 1 × maleate, at a net charge of q"], "method": {"solvent": "There are two models of the water, both inside a continuum. The fuller one gives each solute 12 explicit outer waters, beyond any that are bound to its centre. The other has no outer waters. The continuum has no hydrogen bonds, and hydrates small or highly charged ions too weakly, so without outer waters a reaction that neutralises charge is often too favourable by many powers of ten.", "structures": "The learned potential OrbMol-v2, with a cheap continuum and corrections from DFT, searched the number of bound waters, the donors, the protons' places, the shape and the conformation. The lowest forms were then relaxed in B3LYP-D4 by PySCF, in C-PCM water with SMD's radii, with def2-SVP on H to F, def2-TZVP on heavier atoms (less the main groups' f functions), and diffuse functions on N, chalcogens and halogens. They were ranked by their free energy in ωB97M-V, the main method, less 8 kJ/mol for each bound water, which is our estimate of its gain from outer waters. The lowest was given outer waters, as were any close second and any likely form with one or two more bound waters, which may last only among outer ones. The lowest of those was then taken, by that method and the potential's vibrations, or by DFT's own where those were in doubt. It's used in every method. The model with no outer waters uses the form from which that cluster was begun, which needn't be its own lowest. Except under its clusters, a species is described below as it is with no outer waters.", "outer_waters": "The learned potential searched about 250 arrangements of the outer waters on that form, and B3LYP-D4 relaxed the whole of the likeliest cluster in which the solute keeps its protons and ligands. Its vibrations are from one-sided differences of DFT's forces, less the potential's estimate of their anharmonic error. A solute X has the chemical potential of X(H₂O)₁₂, less that of (H₂O)₁₂ at a twelfth of the liquid's concentration. One minimum so stands for the liquid's many arrangements. Bound waters may come off as it relaxes, which leaves more than 12 outer ones, and those further ones are subtracted at water's own chemical potential. The solute's conformation isn't searched again among the waters, so it may keep an inner hydrogen bond that they would really open. A free ligand, or an ion with only water's ligands, usually has the mean of two or three independent searches. Any CCSD(T) value with outer waters is ωB97M-V's, plus what CCSD(T) changes in the reaction without them, in which each proton is for this counted as H₃O⁺ less H₂O. There is none if a species has another form among the waters.", "free_energies": "All methods share the terms for nuclear motion: a rigid rotor with B3LYP-D4's unscaled harmonic vibrations, from differences of its forces, with Grimme's free-rotor entropy for modes under about 100 cm⁻¹. Small imaginary wavenumbers, which waters' nearly free turns often give, count as real. The terms include the spin's multiplicity and the symmetry number, which for a complex and its clusters is that of its donors on the nearest ideal polyhedron, halved if it's chiral and its ligand isn't. A linear complex has the whole molecule's, if that is larger. Other forms, conformers and orbital degeneracy aren't counted. Solutes are at 1 mol/L, and water is the pure liquid.", "stand_ins": "So it searched again, with a closed-shell element standing in for the centre, for the outer waters of [TaO(OH)₃(H₂O)₂], and for the outer waters of [Ta(C₄H₂O₄)(OH)₃(H₂O)]. DFT relaxed both results with the real element, and the second was taken if it was clearly lower or a new form.", "open_forms": "Where one of the free ligand's lowest forms was closed by a hydrogen bond from an acidic OH, its open conformers were searched too, and the lowest was also given outer waters, unless it lay far higher.", "energies": "Final energies are single points by PySCF, in the def2-TZVPD basis with density fitting, in SMD's continuum of water at 25 °C, with SMD18's radii for Br and I and at least 2 Å for each metal. Elements past Kr have def2's scalar-relativistic core potentials, and there is no other relativity, no spin–orbit coupling and no counterpoise correction. The second continuum is C-PCM, with 1.2 times the van der Waals radii (1.32 Å for H, and at least 2.4 Å for metals) and no surface tensions. The values in a vacuum are on the same structures. There most ions with two or more negative charges don't bind their last electrons, which only the basis holds in. CCSD(T) is a composite estimate of its basis limit in a vacuum, with ωB97M-V's solvation energy added: Hartree–Fock in quadruple zeta, MP2's correlation extrapolated from triple and quadruple zeta (both by PySCF), and Psi4's DLPNO-CCSD(T) less its local MP2 in triple zeta, with its normal cut-offs, but for a tight one on pairs and looser ones on triples. The bases are jun-cc-pV(n+d)Z for H, B to F and Al to Cl, cc-pwCVnZ for the d block, and aug-cc-pwCVnZ less its highest diffuse shell for the heavier p block, with core potentials from Cu on. The d block's outer cores and the heavier p block's d shells are correlated, and other cores are frozen. On 14 small reactions of ours, the local approximation was 0.014 eV (0.6% of their mean size) from canonical CCSD(T) on average, and at most 0.04 eV (3%), and bound every complex a little too weakly. ωB97M-V was repeated in def2-QZVPPD, as a check of the basis. Psi4 repeated ωB97M-V as a second code, with PCMSolver's IEF-PCM on the same spheres, in the median of five tilings. It began from PySCF's orbitals in a small basis, and took from PySCF SMD's surface tensions and any core potentials' integrals. The local approximation can err more for a metal's oxo ions than for other species. On seven such reactions it was within 0.04 eV of canonical CCSD(T) for four, and off by 1.0, 2.2 and 2.3 powers of ten for the rest, the last being for HMnO₄'s pKa with no outer waters, which it puts at −2.0 against the canonical −4.3 (about 50% off).", "water": "With outer waters, a water molecule's chemical potential is the step from (H₂O)₁₂ to (H₂O)₁₃, by the means of about 16 searches of each. Without them, it's that of one molecule in the continuum, at 55.34 mol/L.", "properties": "Charges, spins and Wiberg's bond orders are of ωB97M-V's orbitals in SMD, in intrinsic atomic orbitals that are built on the free atoms' Hartree–Fock orbitals. The frontier levels are that calculation's too, where the lowest empty one is often a diffuse state, and the dipole is about the centre of mass.", "tests": "Of 464 species that were searched again with twice the starts, 13 came out over 14 kJ/mol lower with outer waters, which is 2.5 powers of ten in a constant, and 13 as much higher. The largest fall was 25 kJ/mol. Of 925 searches of outer waters on ions that had several, 1 ended over 25 kJ/mol above their middle one, or the lower of two. Such a stray is left out, but wouldn't be noticed in a complex with a ligand, which nearly always has only one. In 189 reactions with no outer waters, ωB97M-V/def2-QZVPPD was 2.9 kJ/mol from the main method on average (4.2% of their free energies' mean size). In 189 reactions with no outer waters, ωB97M-V by Psi4 was 0.9 kJ/mol from the main method on average (1.3% of their free energies' mean size).", "runs": "The runs below include those on rival forms, whose warnings needn't apply to the forms that are used."}, "results": [{"model": "with 12 outer waters", "equation": "[TaO(OH)₃(H₂O)₂] + C₄H₄O₄ ⇌ [Ta(C₄H₂O₄)(OH)₃(H₂O)] + 2 H₂O", "known_error": "We found too few measured constants of this sort to check it. As a rough guide, this is the check of our binding constants. Against 553 binding constants that were measured, or follow from measured constants, ωB97M-V's values with 12 outer waters were 2.5 powers of ten off on average (50% of their mean size), with a mean error of +1.8.", "scatter": "Independent searches of one solute's outer waters scatter by about 6 kJ/mol, which here is a standard deviation of about 1.4 in the value.", "log₁₀ K of exchange": {"ωB97M-V": 3.2, "PBE0-D3(BJ)": 4.6, "r²SCAN-D4": 2.8}}, {"model": "with no outer waters", "equation": "[TaO(OH)₃(H₂O)₂] + C₄H₄O₄ ⇌ [Ta(C₄H₂O₄)(OH)₃(H₂O)] + 2 H₂O", "known_error": "We found too few measured constants of this sort to check it. As a rough guide, this is the check of our binding constants. Against 553 binding constants that were measured, or follow from measured constants, ωB97M-V's values with no outer waters were 9.3 powers of ten off on average (185% of their mean size), with a mean error of +9.3.", "log₁₀ K of exchange": {"ωB97M-V": 6.6, "PBE0-D3(BJ)": 7.4, "r²SCAN-D4": 6.8, "LC-ωPBE-D3(BJ)": 7.9}, "in_another_continuum": {"ωB97M-V in C-PCM": 7.3}, "repeats": {"ωB97M-V": 6.58, "ωB97M-V/def2-QZVPPD": 6.72, "ωB97M-V by Psi4": 6.56}}], "free_energy's_parts_kJ_per_mol": {"ωB97M-V energy in a vacuum": -93.3, "ωB97M-V SMD solvation": 71.5, "B3LYP-D4 nuclear motion, with spin and symmetry": -15.7, "total with no outer waters": -37.6, "ωB97M-V change to the model with outer waters": 19.5, "total with 12 outer waters": -18.0}, "species": [{"species": "[TaO(OH)₃(H₂O)₂]", "spin": "singlet", "coordination_number": 6, "shape": "distorted octahedral", "opposite_each_other": ["H₂O and O", "H₂O and OH", "OH and OH"], "bonds_to_the_centre": [{"donor": "O", "B3LYP-D4_lengths_Å": [1.771], "ωB97M-V_bond_orders": [1.7]}, {"donor": "OH", "B3LYP-D4_lengths_Å": [1.96, 1.98, 1.981], "ωB97M-V_bond_orders": [0.83, 0.78, 0.77]}, {"donor": "H₂O", "B3LYP-D4_lengths_Å": [2.268, 2.445], "ωB97M-V_bond_orders": [0.3, 0.19]}], "ωB97M-V_charges_e": {"Ta": 1.89, "OH, on average": -0.46, "H₂O, on average": 0.16, "O": -0.81}, "most_positive_proton": {"on": "O", "ωB97M-V_charge_e": 0.441, "B3LYP-D4_bond_length_Å": 0.971}, "ωB97M-V_levels_eV": {"highest filled": -10.552, "lowest empty": 0.612}, "ωB97M-V_dipole_D": 18.75, "ωB97M-V_SMD_solvation_energy_kJ_per_mol": -246.6, "CCSD_T1_diagnostic": 0.0189, "B3LYP-D4_zero_point_energy_kJ_per_mol": 237.2, "symmetry_number": 1, "searched": {"relaxations by the learned potential": 264, "constitutions ranked by DFT": 14, "forms that DFT began to relax": 7}, "other_forms": [{"form": "[Ta(OH)₅(H₂O)]", "spin": "singlet", "shape": "octahedral", "donors": {"OH": 5, "H₂O": 1}, "free_energy_above_it_with_no_outer_waters_kJ_per_mol": {"ωB97M-V": -6.3, "PBE0-D3(BJ)": -4.6, "r²SCAN-D4": -7.1, "LC-ωPBE-D3(BJ)": -8.1}}, {"form": "[Ta(OH)₅]", "spin": "singlet", "shape": "trigonal bipyramidal", "donors": {"OH": 5}, "free_energy_above_it_with_no_outer_waters_kJ_per_mol": {"ωB97M-V": 4.1, "PBE0-D3(BJ)": -0.4, "r²SCAN-D4": 3.8, "LC-ωPBE-D3(BJ)": -0.5}}], "forms_compared_with_outer_waters": {"about": "Each is from its own search, and as DFT left it. Their free energies are by ωB97M-V and the learned potential's vibrations, and are unsure by about 10 kJ/mol. ", "forms": [{"form": "[TaO(OH)₃(H₂O)₂]", "spin": "singlet", "shape": "octahedral", "donors": {"OH": 3, "H₂O": 2, "O": 1}, "free_energy_kJ_per_mol": 0}, {"form": "[Ta(OH)₅(H₂O)]", "spin": "singlet", "shape": "octahedral", "donors": {"OH": 5, "H₂O": 1}, "free_energy_kJ_per_mol": 1}]}, "its_clusters_with_outer_waters": [{"hydrogen_bonds_given_to_the_outer_waters": 6, "hydrogen_bonds_taken_from_them": 4, "ωB97M-V_charge_on_them_e": 0.1, "B3LYP-D4_bonds_to_the_centre_Å": {"O": [1.796], "OH": [1.96, 1.962, 2.007], "H₂O": [2.196, 2.381]}, "ωB97M-V_chemical_potential_less_that_with_no_outer_waters_kJ_per_mol": -24.8}, {"hydrogen_bonds_given_to_the_outer_waters": 7, "hydrogen_bonds_taken_from_them": 6, "ωB97M-V_charge_on_them_e": 0.1, "B3LYP-D4_bonds_to_the_centre_Å": {"O": [1.787], "OH": [1.928, 1.988, 2.009], "H₂O": [2.242, 2.423]}, "ωB97M-V_chemical_potential_less_that_with_no_outer_waters_kJ_per_mol": -14.5}]}, {"species": "C₄H₄O₄", "spin": "singlet", "the_ligands'_movable_protons_are_on": {"carboxyl O": 2}, "most_positive_proton": {"on": "O", "ωB97M-V_charge_e": 0.434, "B3LYP-D4_bond_length_Å": 0.978}, "ωB97M-V_most_negative_donor's_charge_e": -0.59, "ωB97M-V_levels_eV": {"highest filled": -10.533, "lowest empty": 0.325}, "ωB97M-V_dipole_D": 3.87, "ωB97M-V_SMD_solvation_energy_kJ_per_mol": -55.9, "CCSD_T1_diagnostic": 0.0163, "B3LYP-D4_zero_point_energy_kJ_per_mol": 214.4, "symmetry_number": 1, "searched": {"relaxations by the learned potential": 352, "constitutions ranked by DFT": 2, "forms that DFT began to relax": 7}, "other_forms": [{"form": "C₄H₄O₄", "spin": "singlet", "the_ligands'_movable_protons_are_on": {"carboxyl O": 2}, "conformation": "closed by a hydrogen bond from an acidic OH to another of its oxygens", "free_energy_above_it_with_no_outer_waters_kJ_per_mol": {"ωB97M-V": 3.7, "PBE0-D3(BJ)": -4.3, "r²SCAN-D4": -4.1, "LC-ωPBE-D3(BJ)": 2.5}}], "forms_compared_with_outer_waters": {"about": "Each is from its own search, and as DFT left it. Their free energies are by ωB97M-V and the learned potential's vibrations, and are unsure by about 10 kJ/mol. ", "forms": [{"form": "C₄H₄O₄", "spin": "singlet", "the_ligands'_movable_protons_are_on": {"carboxyl O": 2}, "free_energy_kJ_per_mol": 0}, {"form": "C₄H₄O₄", "spin": "singlet", "the_ligands'_movable_protons_are_on": {"carboxyl O": 2}, "conformation": "closed by a hydrogen bond from an acidic OH to another of its oxygens", "free_energy_kJ_per_mol": 19}]}, "its_clusters_with_outer_waters": [{"hydrogen_bonds_given_to_the_outer_waters": 2, "hydrogen_bonds_taken_from_them": 3, "ωB97M-V_charge_on_them_e": 0.14, "ωB97M-V_chemical_potential_less_that_with_no_outer_waters_kJ_per_mol": -2.0}, {"hydrogen_bonds_given_to_the_outer_waters": 2, "hydrogen_bonds_taken_from_them": 3, "ωB97M-V_charge_on_them_e": 0.11, "ωB97M-V_chemical_potential_less_that_with_no_outer_waters_kJ_per_mol": -7.8}, {"hydrogen_bonds_given_to_the_outer_waters": 2, "hydrogen_bonds_taken_from_them": 4, "ωB97M-V_charge_on_them_e": 0.13, "ωB97M-V_chemical_potential_less_that_with_no_outer_waters_kJ_per_mol": -7.7}]}, {"species": "[Ta(C₄H₂O₄)(OH)₃(H₂O)]", "spin": "singlet", "coordination_number": 6, "shape": "octahedral", "opposite_each_other": ["H₂O and OH", "OH and carboxyl O of C₄H₂O₄", "OH and carboxyl O of C₄H₂O₄"], "bonds_to_the_centre": [{"donor": "carboxyl O of C₄H₂O₄", "B3LYP-D4_lengths_Å": [2.023, 2.04], "ωB97M-V_bond_orders": [0.61, 0.57]}, {"donor": "OH", "B3LYP-D4_lengths_Å": [1.905, 1.91, 1.916], "ωB97M-V_bond_orders": [0.99, 0.97, 0.96]}, {"donor": "H₂O", "B3LYP-D4_lengths_Å": [2.284], "ωB97M-V_bond_orders": [0.29]}], "ωB97M-V_charges_e": {"Ta": 2.0, "C₄H₂O₄": -1.17, "OH, on average": -0.34, "H₂O": 0.19}, "most_positive_proton": {"on": "O", "ωB97M-V_charge_e": 0.446, "B3LYP-D4_bond_length_Å": 0.972}, "ωB97M-V_levels_eV": {"highest filled": -10.323, "lowest empty": -0.0}, "ωB97M-V_dipole_D": 12.59, "ωB97M-V_SMD_solvation_energy_kJ_per_mol": -169.4, "CCSD_T1_diagnostic": 0.0184, "B3LYP-D4_zero_point_energy_kJ_per_mol": 320.4, "symmetry_number": 1, "searched": {"relaxations by the learned potential": 220, "constitutions ranked by DFT": 32, "forms that DFT began to relax": 9}, "other_forms": [{"form": "[Ta(C₄H₃O₄)(OH)₄(H₂O)]", "spin": "singlet", "shape": "octahedral", "donors": {"carboxyl O of C₄H₃O₄": 1, "OH": 4, "H₂O": 1}, "the_ligands'_movable_protons_are_on": {"carboxyl O": 1}, "free_energy_above_it_with_no_outer_waters_kJ_per_mol": {"ωB97M-V": 3.7, "PBE0-D3(BJ)": -1.0, "r²SCAN-D4": -5.3, "LC-ωPBE-D3(BJ)": 6.5}}, {"form": "[Ta(C₄H₂O₄)(OH)₃(H₂O)₂]", "spin": "singlet", "shape": "octahedral", "donors": {"carboxyl O of C₄H₂O₄": 1, "H₂O": 2, "OH": 3}, "free_energy_above_it_with_no_outer_waters_kJ_per_mol": {"ωB97M-V": 18.8, "PBE0-D3(BJ)": 16.9, "r²SCAN-D4": 11.5, "LC-ωPBE-D3(BJ)": 22.7}}], "B3LYP-D4_harmonic_wavenumbers_cm⁻¹": "21 40 56 88 103 126 162 166 182 191 210 223 230 248 261 273 281 292 313 323 335 406 434 453 456 482 589 627 645 655 657 662 690 751 850 864 946 1002 1025 1210 1308 1384 1399 1598 1644 1644 1718 3180 3194 3736 3798 3811 3814 3820", "B3LYP-D4_atoms_Å": "Ta 0.000 0.000 0.000; O -0.667 -1.807 0.672; C -1.586 -2.461 1.320; O -1.407 -3.618 1.701; C -2.913 -1.823 1.591; C -3.204 -0.559 1.944; C -2.288 0.598 2.172; O -1.168 0.675 1.507; O -2.615 1.464 2.983; H -3.732 -2.548 1.593; H -4.240 -0.334 2.209; O 0.075 1.722 -0.824; O 1.573 0.134 1.066; O 0.752 -0.972 -1.469; O -1.980 -0.058 -1.138; H -0.591 2.262 -1.275; H 2.440 -0.257 0.874; H 0.690 -1.919 -1.666; H -2.470 -0.897 -1.155; H -1.948 0.258 -2.056", "forms_compared_with_outer_waters": {"about": "Each is from its own search, and as DFT left it. Their free energies are by ωB97M-V and the learned potential's vibrations, and are unsure by about 10 kJ/mol. ", "forms": [{"form": "[Ta(C₄H₂O₄)(OH)₃(H₂O)]", "spin": "singlet", "shape": "octahedral", "donors": {"carboxyl O of C₄H₂O₄": 2, "OH": 3, "H₂O": 1}, "free_energy_kJ_per_mol": 0}, {"form": "[Ta(C₄H₃O₄)(OH)₄(H₂O)]", "spin": "singlet", "shape": "octahedral", "donors": {"carboxyl O of C₄H₃O₄": 1, "OH": 4, "H₂O": 1}, "the_ligands'_movable_protons_are_on": {"carboxyl O": 1}, "free_energy_kJ_per_mol": 15}]}, "its_clusters_with_outer_waters": [{"hydrogen_bonds_given_to_the_outer_waters": 5, "hydrogen_bonds_taken_from_them": 5, "ωB97M-V_charge_on_them_e": 0.17, "B3LYP-D4_bonds_to_the_centre_Å": {"carboxyl O of C₄H₂O₄": [2.059, 2.08], "OH": [1.861, 1.901, 1.946], "H₂O": [2.223]}, "ωB97M-V_chemical_potential_less_that_with_no_outer_waters_kJ_per_mol": -24.0}], "the_first_cluster's_B3LYP-D4_atoms_Å": "Ta 0.000 0.000 0.000; O 0.144 -2.022 0.468; C -0.229 -2.988 1.220; O 0.341 -4.097 1.179; C -1.381 -2.838 2.156; C -1.777 -1.769 2.870; C -1.198 -0.395 2.958; O -0.479 0.090 2.001; O -1.439 0.263 3.982; H -1.909 -3.780 2.330; H -2.604 -1.916 3.570; O -0.514 1.765 -0.284; O 1.858 0.241 0.321; O 0.143 -0.551 -1.861; O -2.140 -0.577 -0.173; H -1.282 2.433 -0.322; H 2.543 -0.422 0.006; H 0.137 -1.510 -2.125; H -2.283 -1.478 -0.575; H -2.731 0.053 -0.669; O -1.114 2.977 3.644; H -1.119 3.387 4.522; H -1.163 2.005 3.813; O -3.336 -2.016 -3.852; H -3.070 -2.650 -4.535; H -3.074 -2.434 -2.999; O -2.380 -2.943 -1.418; H -1.467 -3.172 -1.721; H -2.715 -3.721 -0.949; O 0.135 -3.174 -2.462; H 0.912 -3.550 -1.975; H 0.225 -3.454 -3.385; O -3.315 3.657 2.169; H -2.541 3.401 2.732; H -4.031 3.064 2.442; O 2.648 -0.169 -3.055; H 2.608 -0.615 -3.914; H 1.730 -0.210 -2.704; O -2.538 3.337 -0.429; H -2.879 3.436 0.496; H -3.109 2.663 -0.861; O -1.899 0.341 -3.611; H -2.355 -0.513 -3.801; H -1.148 0.089 -3.028; O 3.542 -1.508 -0.784; H 3.103 -2.388 -0.778; H 3.352 -1.138 -1.676; O 2.177 -3.967 -0.845; H 2.656 -4.800 -0.970; H 1.596 -4.098 -0.053; O -3.589 1.118 -1.664; H -4.496 0.860 -1.888; H -3.034 0.916 -2.468; O -0.345 -6.290 2.756; H -0.133 -5.513 2.192; H -0.598 -6.985 2.130"}], "run_times": ["a search by a learned potential (OrbMol-v2, with a cheap continuum), with single points by B3LYP-D4 in C-PCM water in PySCF, 3 runs (3 to 14 atoms): 18 to 194 s each on 8 vCPUs (AMD EPYC, Intel Xeon).", "relaxation of the likeliest forms by B3LYP-D4 in C-PCM water, in PySCF, 2 runs (14 to 23 atoms): 387 to 902 s each on 8 vCPUs (AMD EPYC).", "a search by a learned potential (OrbMol-v2, with a cheap continuum), with single points and forces by B3LYP-D4 in C-PCM water in PySCF, 2 runs (12 to 20 atoms): 124 to 181 s each on 8 vCPUs (AMD EPYC, Intel Xeon).", "relaxation of the likeliest forms by B3LYP-D4 in C-PCM water, in PySCF, 4 runs (3 to 12 atoms): 17 to 145 s each on 4 vCPUs (AMD EPYC, Intel Xeon).", "vibrations by B3LYP-D4 in C-PCM water, in PySCF, 4 runs (3 to 12 atoms): 5 to 230 s each on 4 vCPUs (AMD EPYC, Intel Xeon).", "def2-TZVPD single points in PySCF, in four functionals in SMD water, and in ωB97M-V also in C-PCM and a vacuum, 12 runs (3 to 20 atoms): 11 to 754 s each on 4 vCPUs (AMD EPYC, Intel Xeon).", "vibrations by B3LYP-D4 in C-PCM water, in PySCF, 5 runs (14 to 23 atoms): 143 to 1,052 s each on 16 vCPUs (AMD EPYC, Intel Xeon).", "a search for forms with more bound waters by a learned potential (OrbMol-v2, with a cheap continuum), with single points by B3LYP-D4 in C-PCM water in PySCF, 2 runs (17 to 26 atoms): 41 to 105 s each on 8 vCPUs (AMD EPYC).", "a search of outer waters by a learned potential (OrbMol-v2, with a cheap continuum), 12 runs (48 to 59 atoms): 553 to 1,490 s each on 32 vCPUs (AMD EPYC, Intel Xeon).", "relaxation with outer waters by B3LYP-D4 in C-PCM water, in PySCF, 16 runs (48 to 56 atoms): 367 to 1,483 s each on 16 vCPUs (AMD EPYC, Intel Xeon).", "a search of outer waters by a learned potential (OrbMol-v2, with a cheap continuum), with a closed-shell stand-in for the centre, 6 runs (50 to 59 atoms): 758 to 1,661 s each on 32 vCPUs (AMD EPYC, Intel Xeon).", "def2-TZVPD single points in PySCF, in three functionals in SMD water, 10 runs (48 to 50 atoms): 709 to 1,145 s each on 16 vCPUs (AMD EPYC, Intel Xeon).", "vibrations with outer waters by B3LYP-D4 in C-PCM water, in PySCF, 13 runs (48 to 56 atoms): 1,029 to 2,559 s each on 32 vCPUs (AMD EPYC, Intel Xeon).", "a search by a learned potential (OrbMol-v2, with a cheap continuum), with single points and forces by B3LYP-D4 in C-PCM water in PySCF (26 atoms): 581 s on 16 vCPUs (Intel Xeon).", "def2-TZVPD single points in PySCF, in four functionals in SMD water, and in ωB97M-V also in C-PCM and a vacuum, 3 runs (23 atoms): 508 to 822 s each on 8 vCPUs (AMD EPYC, Intel Xeon).", "relaxation with outer waters by B3LYP-D4 in C-PCM water, in PySCF, 2 runs (59 atoms): 1,205 to 1,307 s each on 32 vCPUs (AMD EPYC).", "def2-TZVPD single points in PySCF, in three functionals in SMD water, 2 runs (56 to 59 atoms): 1,080 to 1,190 s each on 32 vCPUs (AMD EPYC, Intel Xeon).", "ωB97M-V/def2-QZVPPD single point in SMD water, in PySCF, 3 runs (3 to 14 atoms): 8 to 201 s each on 4 vCPUs (AMD EPYC, Intel Xeon).", "ωB97M-V/def2-QZVPPD single point in SMD water, in PySCF (20 atoms): 214 s on 16 vCPUs (AMD EPYC)."]}